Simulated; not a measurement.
{"film": "amorphous In–Ga–Zn oxide (In:Ga:Zn = 10:1:1)", "defect": "an oxygen vacancy", "method": "Plane-wave PAW DFT in VASP 6.6.1, with the potentials In_d, Ga_d_GW, Zn, O and H, at 450 eV, in a periodic amorphous cell of about 72 metal atoms, made self-consistent at the one k-point (¼, ¼, ¼). Each run begins with a rough one in PBEsol, which in a charged cell gives a BRMIX warning, as it starts from neutral atoms. Every run is a single point at a structure that r²SCAN relaxed in our DFT code, in a cell that a learned potential had quenched. A defect's structure is a minimum from a search about one site. It needn't be the lowest there, nor its charge the stable one. The cell has one defect for about 100 O, and a uniform background cancels any charge. Its O are matched to the perfect film's by the least movement, which also names any vacant site, and a distance from the defect is from the nearest of that site and its H. r²SCAN and LAK are meta-GGAs, and HSE06 is a screened hybrid. A shift is a core electron's binding energy, as XPS sees it, less its element's mean in the perfect cell. An initial-state shift has no hole, and is that of the depth of r²SCAN's 1s level, for the metals too. A shift with the hole comes from the cost in total energy of taking an electron from one atom's O 1s, In 3d, Ga 2p or Zn 2p shell and out of the cell, while the valence electrons relax, without spin, and the atoms and the other core electrons are held. That cost less the 1s level's depth is set against its mean over eight O, or two atoms of that metal, drawn at random from the perfect cell, and the difference is added to the initial-state shift. A defect's cell is aligned with the perfect one on the levels of the half of the atoms that lie furthest from the defect. The atoms described are any hydroxyl's O, the nearest metal to any H on metal and, where electrons are trapped, the nearby metal or pair of metals whose spheres gain most s electrons in r²SCAN. Beside an H, those must also match the metals that hold the electrons in our DFT code. If that leaves no O or no metal, the most changed one is added, which is that within 4 Å whose 1s level the defect moves most, up or down. In, Ga and Zn count as bonded to O within 2.65, 2.35 and 2.5 Å, and to H within 2.45, 2.2 and 2.25, and H to O within 1.3.", "film's_making": "The film is modelled by 7 cubic, periodic and stoichiometric cells of 177 atoms, with no surface and no hydrogen of their own. A learned potential cooled each from a melt, at 30 K/ps from 1,900 to 700 K, at no pressure. Most compositions were cooled more slowly, but those like this one then tend to crystallise. 1 more of this film's cells was dropped for beginning to crystallise. r²SCAN relaxed the cells to zero pressure, though a cube keeps a shear stress of about 1 GPa, and aged them: it put a vacancy (neutral, and +2) or a proton at each O, or a hydride beside each metal atom, relaxed, undid that and relaxed again, and kept any form that was over 0.04 eV lower with no O–O or metal–metal bond. A wider search can still find lower ones. A sputtered or ALD film isn't made so, and its structure may differ.", "known_errors": "An initial-state shift can have the wrong sign beside a defect: in our first 450 or so defects, r²SCAN's hole added 0.4 to 1.0 eV at a hydroxyl, and took 0.3 to 1.0 eV from a metal with trapped electrons, 0.2 ± 0.1 from a hydride's metal and 0.1 ± 0.2 from an O beside a vacancy. Beside a charged defect that was alone, with no free carriers, the shifts would be roughly 0.2 eV higher for each positive charge and lower for each negative one, which can be 100% of them, and that isn't added. The few drawn atoms leave the zero of the shifts with a hole unsure by about 0.04 eV, or 8% of a shift of 0.5 eV. In five defects' cells, a cutoff of 600 eV or four k-points moved r²SCAN's shifts by at most 0.01 eV, or 2% of their mean size. Between gases, such shifts were within about 5% of those of PySCF with all electrons, though each metal had only two or three gases. No larger cell was tried, and no second code has repeated a film.", "lab_check": "Against hydroxyls' measured O 1s shifts in eight crystalline hydroxides and oxyhydroxides, r²SCAN's were 14% (0.16 eV) off on average, mostly too small, which passes our bar of 25%. LAK's and HSE06's were 12% off. In amorphous InGaZnO₄, ZnGa₂O₄ and ZnAl₂O₄, seven separations of O 1s from a metal's line, less the same in that metal's own oxide, were 92% (0.23 eV) off in r²SCAN, which misses that bar, though the sources themselves scatter by 0.1 to 0.3 eV. The shifts of metal–metal bonds in GaSe and InSe had the right sign and were 33% too small, but are too few for a test. No shift at a vacancy or a hydride was checked.", "series": "XPS shifts: oxygen vacancies in amorphous In–Ga–Zn oxide (In:Ga:Zn = 10:1:1)", "cell": {"name": "cell 4, site 170", "atoms_with_no_defect": "In60 Ga6 Zn6 O105", "side_Å": 13.36, "film's_density_g/cm³": 6.57}, "charge": "0", "metals_about_the_vacant_site_in_the_perfect_film": "In3", "atoms_within_4_Å_of_the_defect_or_described_below,_by_their_numbers_in_this_cell,_xyz_in_Å": "the vacant site: 0.00 0.00 0.00; In 39: 0.19 0.97 0.85; In 57: 0.55 -1.82 0.20; O 73: -0.27 1.99 -0.87; In 53: -0.13 0.62 -2.42; O 133: 0.97 -1.43 -2.01; O 144: -2.81 -0.54 0.91; O 78: -0.71 -2.11 2.11; O 95: -1.02 1.35 2.58; O 111: 2.55 -1.53 0.90; O 154: -0.91 -2.92 -0.83; O 151: 1.92 1.79 2.07; O 77: -1.56 -0.58 -3.18; O 175: -3.04 1.10 -1.56; In 18: -2.17 -0.38 2.86; In 5: -2.57 -2.56 0.34; O 97: 1.77 1.38 -2.89; In 35: 3.01 0.00 2.38; In 36: 3.29 1.52 -1.39; Ga 60: 0.00 -3.08 -2.53", "about_this_form": ["A wider search in r²SCAN has since found a lower form at this site and charge.", "In r²SCAN this form's highest filled level lies 0.3 to 0.7 eV under the conduction edge. ", "The perfect film here is a lower form of the cell, to which the search for this defect led, though the drawn atoms are the first form's.", "The film doesn't go back once this defect is undone, so its changes include a lasting rearrangement."], "atoms": [{"line": "O 1s of atom 151", "is": "the most changed O within 4 Å", "neighbours_(and_how_many_O_each_metal_has)": "In at 2.11 Å (6 O), In at 2.12 Å (4 O), Zn at 2.13 Å (4 O), In at 2.28 Å (3 O)", "from_the_defect_Å": 3.35, "in_the_perfect_film": "Zn at 1.94 Å (4 O), In at 2.03 Å (4 O), In at 2.03 Å (6 O)", "moved_from_there_Å": 0.27, "initial-state_shift_in_r²SCAN_eV": 0.67, "of_which_the_change_from_the_perfect_film_eV": 0.8, "shift_with_the_hole_eV": {"r²SCAN": 0.49, "LAK": 0.47, "HSE06": 0.5}}, {"line": "In 3d of atom 39", "is": "a metal with a share of the trapped electrons", "neighbours": "O at 2.05, 2.15 and 2.28 Å; nearest metal In at 2.88 Å", "from_the_defect_Å": 1.3, "in_the_perfect_film": "O at 2.10, 2.14, 2.14, 2.20, 2.24 and 2.25 Å; nearest metal In at 3.12 Å", "moved_from_there_Å": 2.05, "s_electrons_gained_in_r²SCAN": 0.21, "initial-state_shift_in_r²SCAN_eV": 0.53, "of_which_the_change_from_the_perfect_film_eV": 0.89, "shift_with_the_hole_eV": {"r²SCAN": -0.14, "LAK": -0.16, "HSE06": -0.18}}, {"line": "In 3d of atom 57", "is": "a metal with a share of the trapped electrons", "neighbours": "O at 2.11, 2.14, 2.24, 2.29 and 2.31 Å; nearest metal In at 2.88 Å", "from_the_defect_Å": 1.91, "in_the_perfect_film": "O at 2.04, 2.11, 2.12, 2.19, 2.25 and 2.37 Å; nearest metal Ga at 3.09 Å", "moved_from_there_Å": 0.15, "s_electrons_gained_in_r²SCAN": 0.05, "initial-state_shift_in_r²SCAN_eV": 0.12, "of_which_the_change_from_the_perfect_film_eV": 0.74, "shift_with_the_hole_eV": {"r²SCAN": -0.37, "LAK": -0.42, "HSE06": -0.44}}], "other_atoms_within_4_Å": {"columns": "the atom (and its neighbours), its distance from the defect in Å, its initial-state shift in r²SCAN, and the change in that from the perfect film, in eV", "rows": ["O 73 (In3, was In4) 2.19 -0.28 0.07", "In 53 (5 O) 2.50 0.00 0.50", "O 133 (In3Ga) 2.65 -0.03 0.15", "O 144 (In3, was In3Zn) 3.00 -0.41 -0.12", "O 78 (In5, was In4) 3.07 0.08 0.22", "O 95 (In3Zn) 3.08 0.46 0.25", "O 111 (In4) 3.11 0.22 0.02", "O 154 (In2Ga) 3.17 -0.41 0.08", "O 77 (In3) 3.59 -0.50 0.00", "O 175 (In3, was In4) 3.59 -0.60 -0.41", "In 18 (5 O) 3.61 0.19 -0.03", "In 5 (6 O, was 5 O) 3.64 0.17 -0.01", "O 97 (In3) 3.66 -0.13 -0.16", "In 35 (6 O) 3.84 0.28 0.16", "In 36 (5 O) 3.88 0.38 -0.06", "Ga 60 (5 O) 3.98 -0.07 0.02"]}, "initial-state_shifts_in_r²SCAN_of_the_cell's_104_O": {"mean_change_from_the_perfect_film_of_the_11_within_4_Å_eV": 0.08, "greatest_eV": {"here": 0.83, "at_the_same_sites_in_the_perfect_film": 0.82}, "number_over_+0.8_eV": {"here": 1, "at_the_same_sites_in_the_perfect_film": 2}}, "mean_seconds_for_one_hole_on_16_vCPUs,_with_the_last_two_starting_from_r²SCAN's_orbitals": {"the start in PBEsol": 301, "r²SCAN": 408, "LAK": 585, "HSE06": 3003}, "run_times": ["r²SCAN ground state, with core levels and field gradients, in VASP, 2 runs (176 to 177 atoms): 669 to 1,197 s each on 16 vCPUs (AMD EPYC).", "single points with a core hole in r²SCAN, then LAK, then HSE06, in VASP, 3 runs (176 atoms): 3,414 to 5,199 s each on 16 vCPUs (AMD EPYC, Intel Xeon).", "LAK ground state, with core levels and field gradients, in VASP (176 atoms): 630 s on 16 vCPUs (AMD EPYC).", "HSE06 ground state, with core levels and field gradients, in VASP (176 atoms): 3,205 s on 16 vCPUs (AMD EPYC)."]}